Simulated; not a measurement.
{"formula": "TaVMoO6", "space_group": "P-31c", "property": "magnetic ground state among collinear orders", "method": {"name": "r²SCAN+U (U = 1 eV on V and 2.7 eV on Mo)", "program": "dft", "known_error": "On oxides and halides with a U in our tests, it told rightly whether a magnet has a net moment or is an antiferromagnet in 158 of 184, missed measured ordered moments by 0.3 μB on average, and gave an order to 10 of 11 that really have none. Its competing phases and elements may have used any of our builds. Put on one zero, their energies agreed within 0.13 meV per atom in nine of ten, but about one magnetic run in fifty ended in another state."}, "notes": ["The moments are spins alone, and a site's is that within a sphere whose radius is about 0.4 of its atom's shortest bond. That holds only a third to three quarters of a 4d or 5d ion's spin.", "The values with spin–orbit coupling rest on a further run, with no atom moved and the spins started along c. All the others leave it out.", "The polarisation is averaged over about 0.1 eV."], "caution": "Some of these results are doubtful; see the notes after them.", "values": {"magnetic_order": "ferromagnetic", "kind_of_order_is_decided_in_this_method": false, "net_moment_μB_per_formula_unit": 4.0, "magnetisation_T": 0.47, "site_moments_μB": {"Ta": 0.05, "V": 1.49, "Mo": 1.28}, "spin_polarisation_at_fermi_level_percent": 100, "whole_band_gap_of_the_insulating_spin_eV": 3.58, "with_spin_orbit": {"sizes_of_spin_moments_μB": {"V": 1.49, "Mo": 1.28}, "net_spin_moment_μB_per_formula_unit": 4.0}, "without_it_on_the_same_k_points": {"sizes_of_spin_moments_μB": {"V": 1.49, "Mo": 1.28}, "net_spin_moment_μB_per_formula_unit": 4.0}, "list_of_orders": [{"order": "parallel spins", "energy_meV_per_magnetic_atom": 0}, {"order": "spins opposed in 1/3 of the Mo–V pairs at 3.69 Å, none of the Mo–Mo pairs at 4.50 Å and 2/3 of the V–V pairs at 5.36 Å", "energy_meV_per_magnetic_atom": 16.4}, {"order": "spins opposed in 1/3 of the Mo–V pairs at 3.69 Å, none of the Mo–Mo pairs at 4.50 Å and 1/3 of the V–V pairs at 5.36 Å", "energy_meV_per_magnetic_atom": 16.8}, {"order": "Mo opposed to V (spins opposed in all of the Mo–V pairs at 3.69 Å, none of the Mo–Mo pairs at 4.50 Å and none of the V–V pairs at 5.36 Å)", "energy_meV_per_magnetic_atom": 54}]}, "structure": {"cell": {"a": 5.058, "c": 8.998}, "sites": [["Ta", "2c", "1/3", "2/3", 0.25], ["V", "2d", "2/3", "1/3", 0.25], ["Mo", "2b", 0, 0, 0], ["O", "12i", 0.0034, 0.335, 0.1311]], "relaxed_in": "r²SCAN+U (U = 1 eV on V and 2.7 eV on Mo)", "starting_structure": "a calculated one from the Alexandria database"}, "ground_state": {"method": "r²SCAN+U", "program": "dft", "energy_above_hull_meV_per_atom": 74}, "notes_on_the_results": {"notes": ["By their coarse meshes of k-points, the list's energies can be several meV off.", "The magnetic order is undecided, since the lowest states are too close to rank with confidence. One of them has opposed spins and no net moment, and the values are for another.", "This is the lowest state found from 11 collinear starts. The list's distances and energies, per V or Mo atom, are from rougher runs with fewer k-points, on the structure relaxed from parallel spins. With the two compared states relaxed and with the full k-points, the best other state (spins opposed in 1/3 of the Mo–V pairs at 3.69 Å, none of Mo–Mo at 4.50 Å and 1/3 of V–V at 5.36 Å) lies 1.6 meV per V or Mo atom higher. The gap depends on the order: in r²SCAN+U and on the same k-points, another state, with opposed spins and no net moment, has a gap of 0.77 eV. The list leaves out further states, from +24 up.", "The V and Mo ions lie on a symmetry axis and, by a rough count from the net moment, may have their d level partly filled, and no run started from a Jahn–Teller distortion that alternates from ion to ion. So r²SCAN+U could have missed a gap that needs such a distortion, or an order of the orbitals or charges.", "The electrons with a U may settle in several states, and this is the lowest that a search found in this cell.", "It is a half-metal, with its gap in the minority spin.", "The crystal comes out as a metal with its U, which suits insulators: a U favours moments, and an order of charges or orbitals that would open a gap can be missed."]}}